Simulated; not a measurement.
{"formula": "LaAu2AlGe", "space_group": "P4/nmm", "property": "plasma frequency and Fermi velocity", "method": {"name": "r²SCAN", "program": "The DFT code and BoltzTraP2 26.3.1", "known_error": "In our tests on 28 metals, its plasma frequencies missed the measured ones by 13% in the median and were mostly too high, most of all in the magnets Fe and FeSn, at 1.7 and 2.6 times the measured."}, "notes": ["BoltzTraP2 interpolated the bands from 252 irreducible k-points. The sums over the Fermi surface are at 300 K, without spin–orbit coupling. The plasma frequency is Drude's, unscreened. All electrons are taken to have one mean free path λ, which isn't calculated. Correlations that make electrons heavier are left out."], "values": {"plasma_frequency_eV": 4.78, "rms_fermi_velocity_1e5_m_per_s": 7.38, "resistivity_times_mean_free_path_1e-16_ohm_m2": 17.2, "lowest_plasma_frequency_eV": 4.4, "highest_plasma_frequency_eV": 4.96, "resistivity_times_mean_free_path_along_best_axis_1e-16_ohm_m2": 15.7, "resistivity_times_mean_free_path_along_worst_axis_1e-16_ohm_m2": 21.2}, "structure": {"origin_choice": 2, "cell": {"a": 4.397, "c": 10.762}, "sites": [["La", "2c", 0.25, 0.25, 0.2407], ["Au", "2a", 0.75, 0.25, 0], ["Au", "2c", 0.25, 0.25, 0.6257], ["Al", "2b", 0.75, 0.25, 0.5], ["Ge", "2c", 0.25, 0.25, 0.8616]], "relaxed_in": "r²SCAN", "starting_structure": "a calculated one from the Open Quantum Materials Database"}, "ground_state": {"method": "r²SCAN", "program": "dft", "energy_above_hull_meV_per_atom": 0, "magnetic_order": "none"}, "notes_on_the_results": {"notes": ["The plasma frequency is 4.96 eV in the ab plane and 4.40 along c, with a root mean square of 4.78. On their own k-mesh, these sums have 0.33 states per eV and atom at the Fermi level.", "The resistivity times λ is 15.7 × 10⁻¹⁶ Ω m² in the ab plane and 21.2 along c, with a harmonic mean of 17.2."]}, "run_times": {"this_property": ["r²SCAN single point with band energies (10 atoms, 256 k-points, bands at 50 k-points): 19 s on 4 vCPUs (AMD EPYC).", "r²SCAN single point with band energies, 4 runs (10 atoms, 256 k-points): from 11 s (bands at 105 k-points) to 18 s (bands at 320 k-points) on 16 vCPUs (AMD EPYC), summing to 63 s.", "BoltzTraP2, band interpolation and Boltzmann transport, 3 runs (10 atoms, 5 bands): from 6 s (252 irreducible k-points) to 10 s (105 irreducible k-points) on 4 vCPUs (Intel Xeon), summing to 23 s.", "Together these used 20 vCPU-minutes."]}}